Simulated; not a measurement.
{"formula": "AgTiO3", "space_group": "P-1", "property": "magnetic ground state among collinear orders", "method": {"name": "r²SCAN", "program": "dft", "known_error": "On insulators without a U in our tests, it told rightly whether a magnet has a net moment or is an antiferromagnet in 124 of 135, missed measured ordered moments by 0.4 μB on average, and gave an order to 9 of 22 that really have none. Its competing phases and elements may have used any of our builds. Put on one zero, their energies agreed within 0.13 meV per atom in nine of ten, but about one magnetic run in fifty ended in another state."}, "notes": ["The moments are spins alone, and a site's is that within a sphere whose radius is about 0.4 of its atom's shortest bond.", "A label such as Ag3 counts that element's sites, in the structure's order."], "caution": "Some of these results are doubtful; see the notes after them.", "values": {"magnetic_order": "antiferromagnetic", "kind_of_order_is_decided_in_this_method": true, "net_moment_μB_per_formula_unit": 0.0, "site_moments_μB": {"Ag3": [0.27, -0.27]}, "list_of_orders": [{"order": "the ground state's order (spins opposed in none of the Ag3–Ag3 pairs at 2.96 Å, all at 3.62 Å and all at 5.66 Å)", "energy_meV_per_magnetic_atom": -19.9}, {"order": "spins opposed in all of the Ag3–Ag3 pairs at 2.96 Å, all at 3.62 Å and none at 5.66 Å", "energy_meV_per_magnetic_atom": -19.1}, {"order": "spins opposed in none of the Ag3–Ag3 pairs at 2.96 Å, all at 3.62 Å and none at 5.66 Å", "energy_meV_per_magnetic_atom": -17.2}, {"order": "no moments", "energy_meV_per_magnetic_atom": 0}]}, "structure": {"cell": {"a": 3.615, "b": 8.145, "c": 8.809, "alpha": 104.51, "beta": 97.93, "gamma": 93.44}, "sites": [["Ag", "1a", 0, 0, 0], ["Ag", "1h", 0.5, 0.5, 0.5], ["Ag", "2i", 0.0296, 0.8595, 0.5793], ["Ti", "2i", 0.2184, 0.5605, 0.8648], ["Ti", "2i", 0.37, 0.7762, 0.2237], ["O", "2i", 0.1379, 0.2895, 0.7763], ["O", "2i", 0.1912, 0.595, 0.6709], ["O", "2i", 0.2956, 0.7803, 0.0025], ["O", "2i", 0.2846, 0.499, 0.1071], ["O", "2i", 0.4169, 0.0048, 0.3077], ["O", "2i", 0.4721, 0.7293, 0.4544]], "relaxed_in": "r²SCAN", "starting_structure": "a calculated one from the Alexandria database"}, "ground_state": {"method": "r²SCAN", "program": "dft", "energy_above_hull_meV_per_atom": 61}, "notes_on_the_results": {"notes": ["By their coarse meshes of k-points, the list's energies can be several meV off.", "Spins are parallel out to 2.97 Å, and opposed in all of the Ag3–Ag3 pairs at 3.62 Å and in all at 4.55 Å. The spins form alternating (−1 1 2) layers, 2.7 Å apart.", "This is the lowest state found from 14 collinear starts. The list's distances and energies, per magnetic atom, are from rougher runs with fewer k-points, on the structure relaxed from parallel spins. With the two compared states relaxed and with the full k-points, this state lies 21 meV per magnetic atom below the state without moments. The atoms that count as magnetic here are half of the Ag.", "In r²SCAN, a gap as narrow as this crystal's is often half the real one, or less."]}}